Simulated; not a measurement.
{"formula": "C14H8Mn2N2O10", "space_group": "P2_1/c", "property": "band gap and magnetic moments under pressure", "method": {"name": "r²SCAN+rVV10, from cells of slightly less and more volume with the shape and atoms relaxed, at 0 K", "program": "dft", "known_error": "In our tests of r²SCAN on nine mostly stiff crystals without moments, the gap's dE/d ln V was on average 1.0 eV from the measured one and its dE/dP 7 meV per GPa, though a soft crystal's error per GPa can be many times that, and those tests say nothing of a magnet's slopes."}, "notes": ["The remaining notes are on the crystal's structure and ground state.", "Without a U, the gap in r²SCAN+rVV10 of a compound with moments on an open d shell can be several times too narrow.", "r²SCAN+rVV10 can choose the wrong magnetic order, or give one to a crystal that really has none."], "values": {"gap_slope_with_pressure_meV_per_GPa": -148, "gap_slope_with_log_volume_eV": 2.7, "least_direct_gap_slope_with_log_volume_eV": 2.72, "log_moment_slope_with_log_volume": -0.01, "hydrostatic_bulk_modulus_GPa": 18.2}, "structure": {"cell": {"a": 11.288, "b": 5.271, "c": 14.811, "beta": 122.63}, "sites": [["N", "4e", 0.2103, 0.1668, 0.244], ["H", "4e", 0.1326, 0.2451, 0.4691], ["H", "4e", 0.2162, 0.0225, 0.5599], ["H", "4e", 0.363, 0.1576, 0.9995], ["H", "4e", 0.4716, 0.7537, 0.8548], ["Mn", "4e", 0.015, 0.2343, 0.5902], ["C", "4e", 0.1277, 0.0155, 0.811], ["C", "4e", 0.2366, 0.2095, 0.8312], ["C", "4e", 0.2447, 0.6727, 0.6539], ["C", "4e", 0.2935, 0.5257, 0.7552], ["C", "4e", 0.3495, 0.2325, 0.4329], ["C", "4e", 0.4095, 0.5961, 0.8537], ["C", "4e", 0.44, 0.0347, 0.4462], ["O", "4e", 0.0434, 0.5503, 0.2162], ["O", "4e", 0.1224, 0.101, 0.5057], ["O", "4e", 0.1234, 0.6112, 0.5757], ["O", "4e", 0.1307, 0.5572, 0.3936], ["O", "4e", 0.322, 0.6561, 0.1551]], "relaxed_in": "r²SCAN+rVV10", "starting_structure": "a measured one from the Crystallography Open Database"}, "ground_state": {"method": "r²SCAN+rVV10", "program": "dft", "energy_above_hull_meV_per_atom": 167, "band_gap_eV": 1.06, "magnetic_order": "antiferromagnetic"}, "notes_on_the_results": {"notes": ["With 2% less and more volume (steps of 0.02 in ln V), and the shape and atoms relaxed, in the same magnetic order, the pressure changes by +0.38 and −0.35 GPa, which is a bulk modulus of 18.2 GPa. Each 1% of volume changes a by 0.66%, b by 0.33% and c by 0.22%, and the angles too.", "The r²SCAN+rVV10 gap changes by −53 meV when squeezed and by +55 meV when stretched, so dE/d ln V is 2.70 eV and dE/dP is −148.3 meV per GPa.", "The least direct gap changes by −53 meV when squeezed and by +55 meV when stretched, so its dE/d ln V is 2.72 eV and its dE/dP is −149.3 meV per GPa.", "The integral of the spin density's size, which is 0.27 μB per atom, changes by +0.02% when squeezed and by −0.02% when stretched, so d ln m/d ln V is −0.01."]}, "run_times": {"this_property": ["r²SCAN+rVV10 relaxation in a fixed cell, 9 runs (72 atoms, 60 k-points, spin-polarised): from 84 s (3 steps) to 9.8 min (8 steps) on 16 vCPUs, summing to 42 min.", "r²SCAN+rVV10 single point with band energies, 3 runs (72 atoms, 60 k-points, bands at 49 k-points, spin-polarised): 68 s to 2.6 min each on 16 vCPUs, summing to 6.2 min.", "Together these used 13 vCPU-hours."]}}